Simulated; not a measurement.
{"formula": "BaGa2O4", "space_group": "P6_322", "property": "surface energy and band edges", "of": {"face": "(1 0 -1 0)", "termination": "half a plane of Ba2O2, with Ga2O3 at 1.53 Å beneath it as cut"}, "method": {"name": "r²SCAN on a slab", "program": "dft"}, "notes": ["The cut leaves half of one plane on each side, and a face that ends in a whole plane can have very different values.", "The cut breaks 16.5 Ba–O (2.88 to 3.07 Å) and 4.1 Ga–O (1.83 Å) bonds per nm², for the two new faces together.", "The slab is bare and stoichiometric. A learned potential (PET-OMat) chose its cut and starting positions, from which r²SCAN relaxed it, with its middle held.", "The remaining notes are on the crystal's structure and ground state.", "The gap in r²SCAN is typically 20 to 30% too narrow, by our tests."], "caution": "Some of these results are doubtful; see the notes after them.", "values": {"surface_energy_J_per_m2": null, "ionisation_energy_eV": null, "electron_affinity_eV": null}, "structure": {"cell": {"a": 5.311, "c": 9.127}, "sites": [["Ba", "2b", 0, 0, 0.25], ["Ga", "4f", "1/3", "2/3", 0.0502], ["O", "2c", "1/3", "2/3", 0.25], ["O", "6g", 0.3314, 0, 0]], "relaxed_in": "r²SCAN", "starting_structure": "a calculated one from the Open Quantum Materials Database", "slab": {"atoms": 70, "thickness_A": 23.0, "surface_cell": {"a": 5.31, "b": 9.13, "gamma": 90.0}}}, "ground_state": {"method": "r²SCAN", "program": "dft", "energy_above_hull_meV_per_atom": 29, "magnetic_order": "none"}, "notes_on_the_results": {"notes": ["More than 3.5 Å below the face, neighbouring atoms move 0.5 Å against each other as the slab relaxes, so it may no longer be a piece of this crystal. So its figures are unreliable, and none is given as a value.", "The remaining notes are on the crystal's structure and ground state.", "The crystal lies 29 meV per atom above another structure of this formula, one built by analogy with a form of BaFe₂O₄, in space group Cmc2_1."], "on_the_method": {"known_error": "None applies, since it gives no value."}}, "run_times": {"this_property": ["The learned potential PET-OMat, first guess at the structure, which DFT may not use (14 atoms): 8 s on 4 vCPUs (Intel Xeon).", "The learned potential PET-OMat, screening and relaxations of candidate slabs, 3 runs (at most 128 atoms): from 3.3 min (1 face) to 19 min (14 faces) on 16 vCPUs, summing to 28 min.", "r²SCAN single point, 9 runs (cell with vacuum): from 11 s (42 atoms, 16 k-points) to 2.0 min (168 atoms, 4 k-points) on 16 vCPUs, summing to 5.3 min.", "r²SCAN single point, 6 runs: from 9 s (14 atoms, 48 k-points) to 42 s (42 atoms, 6 k-points, cell with vacuum) on 4 vCPUs (Intel Xeon), summing to 2.8 min.", "r²SCAN relaxation in a fixed cell, 8 runs (cell with vacuum): from 14 s (28 atoms, 16 k-points, 4 steps) to 4.5 min (168 atoms, 4 k-points, 8 steps) on 16 vCPUs, summing to 11 min.", "r²SCAN single point with band energies, 4 runs (cell with vacuum): from 18 s (42 atoms, 16 k-points, bands at 14 k-points) to 5.4 min (168 atoms, 4 k-points, bands at 12 k-points) on 16 vCPUs, summing to 8.4 min.", "r²SCAN single point with band energies, 2 runs (14 atoms, bands at 1 k-point): 9 s (32 k-points) and 9 s (48 k-points) on 4 vCPUs (Intel Xeon).", "HSE06 single point with band energies (14 atoms, 32 k-points, bands at 1 k-point): 10 s on 16 vCPUs (AMD EPYC).", "HSE06 single point, 2 runs (cell with vacuum): 31 s (28 atoms, 9 k-points) and 96 s (42 atoms, 6 k-points) on 16 vCPUs (Intel Xeon).", "Together these used 15 vCPU-hours.", "These runs were for 4 cuts of its faces together."]}}